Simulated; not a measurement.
{"material": "amorphous SiO₂/largely crystalline HfO₂ with an oxide layer of 50% W and 50% Zr", "family": "dipole layers between amorphous silica and largely crystalline hafnia", "design": {"dopant": "W", "codopant": "Zr", "share": 50}, "added_cations_1e14_per_cm2": {"W": 3.63, "Zr": 3.63}, "method": "Learned potentials made this structure. NEP89 quenched the two films, and PET-MAD relaxed them, and then, with every mass set to 25 u, melted the middle of the stack at 5000 K, held it at 3200 K for 4.5 ps, cooled it to 1400 K in 9 ps and then to 100 K, and relaxed it. r²SCAN at 500 eV (PAW, Γ point, dipole correction) then relaxed it for up to 12 steps, towards 0.12 eV/Å. Atoms tagged 0 stayed where the potentials put them, and those tagged 2 moved as one body. The undoped stacks' and crystalline oxides' values were calculated beforehand in the DFT code, with the same PAW files. A threshold shift is the vacuum step of a blank, which is the same stack with a layer of HfO₂, less this stack's.", "check_against_measurements": "This method missed its check: for six elements, differences between mean shifts were 0.32 V off, where 0.25 was allowed and predicting no change gives 0.44. That supports a large change's direction, and not its size. The other quantities are unchecked. No measured shift was compared for W. No measured shift was compared for Zr.", "limits": "There is no silicon channel, gate metal or fixed charge, and the layer was put at the interface by hand. The potentials have no explicit long-range electrostatics. PET-MAD's energies favour large dipoles more than r²SCAN's do, so it probably exaggerates differences between layers. The slab's free faces can set its gap. The melt's height is fixed by an assumed volume for each oxide, which the added thickness mostly repeats.", "note": "This is one small glass. Its step scatters from glass to glass by 0.6 to 1.2 V, depending on the layer, so only the mean of many is a prediction. A state's shares are as the DFT code divides it among the atoms, and another division would give other shares.", "zero_of_the_shifts": "The blank only adds HfO₂ to HfO₂, which should shift nothing, yet its vacuum step lies 0.26 ± 0.05 V from that of the stack with no layer, for an unknown cause. So the zero of these shifts is unsure by about that much, and those from the blank were mostly more negative than the measured ones. This layer's mean shift is negative from the blank and positive from the stack with no layer, so the calculation doesn't show which way it moves a threshold.", "threshold_shift_of_all_cells_V": {"mean": -0.053, "standard_error": 0.065, "cells": 128, "mean_from_the_stack_with_no_layer": 0.211}, "r2SCAN": {"vacuum_step_hafnia_less_silica_eV": -1.565, "slab_gap_eV": 3.229, "highest_filled_state_shares": {"O": 0.96, "Si": 0.0, "Hf": 0.02, "Zr": 0.02, "W": 0.0}, "lowest_empty_state_shares": {"O": 0.39, "Si": 0.02, "Hf": 0.0, "Zr": 0.06, "W": 0.53}, "threshold_shift_V": -0.115, "largest_force_left_eV_per_angstrom": 0.095, "dopants": {"W": {"effective_coordination_number": 4.52, "oxygen_bond_angstrom": 1.824, "share_of_its_oxygens_on_Si": 0.28, "share_of_its_oxygens_on_Hf": 0.22}, "Zr": {"effective_coordination_number": 4.72, "oxygen_bond_angstrom": 2.047, "share_of_its_oxygens_on_Si": 0.28, "share_of_its_oxygens_on_Hf": 0.22}}, "Si_O_Si_bridges": 43, "oxygens_on_one_Si": 10, "O_O_bonds": 0}, "structure_from_the_learned_potentials": {"cell_angstrom": [10.5, 10.5, 30.0], "elements": "O O Si O O Si O Si Si O O O Si O O O O O O O O O O Si O O O O O Si Si O Si Si O O O O Si O O O O Si Si O Si Si Si O O Si Si O Si O O O Si O O O Si O Si O O Si O O O Si O O Hf O O O Hf O Hf O O O O O O Hf O O Hf O O O O O Hf O Hf O Hf O Hf O Hf Hf O Hf Hf Hf O Hf O O Hf O O Hf O Hf O Hf O O O O O O O O Hf Hf O Hf O O O O Hf O Hf O O O O O Zr O O O O O W Zr O O O O O Zr W Zr O O W O W O O O O O", "tags": "1011100100000111101111000110011001011110001000101000001011010010000110101212212112111221121111211222112222122221212121221122122111121112222112121111111111111111111111111111", "positions_angstrom": [[6.935, 6.985, 11.495], [4.267, 9.809, 8.743], [2.534, 1.903, 11.324], [10.146, 3.071, 13.516], [1.037, 4.737, 11.882], [1.011, 0.326, 6.696], [6.202, 9.382, 6.823], [7.661, 0.329, 11.862], [4.406, 6.244, 7.165], [1.91, 1.123, 5.594], [3.037, 5.492, 7.555], [6.726, 3.792, 5.135], [10.164, 8.204, 6.583], [1.042, 6.733, 10.08], [9.117, 0.854, 12.336], [0.877, 1.951, 11.508], [8.848, 3.244, 11.344], [7.624, 4.59, 7.553], [2.497, 8.806, 10.149], [6.645, 0.357, 13.154], [0.274, 5.486, 14.328], [2.735, 1.001, 10.013], [8.337, 10.475, 7.813], [10.288, 6.881, 9.125], [7.386, 8.302, 8.862], [1.792, 4.209, 9.283], [7.827, 9.384, 11.191], [5.408, 3.419, 7.417], [9.9, 5.67, 8.119], [2.189, 7.458, 10.966], [6.885, 6.896, 13.148], [10.489, 1.35, 7.401], [3.357, 1.663, 6.121], [2.263, 4.681, 10.789], [8.288, 2.269, 6.482], [3.123, 6.102, 11.011], [6.331, 8.37, 13.556], [1.894, 8.064, 12.45], [7.764, 7.941, 10.426], [9.252, 4.658, 5.631], [2.946, 2.609, 7.402], [0.332, 9.541, 5.97], [7.339, 4.909, 15.825], [2.288, 4.052, 7.73], [7.985, 3.82, 6.163], [8.599, 2.178, 9.117], [7.713, 2.724, 10.321], [4.647, 9.438, 7.202], [2.785, 10.109, 9.255], [0.233, 6.815, 5.948], [1.908, 10.267, 7.92], [6.268, 4.406, 8.406], [8.918, 1.454, 7.72], [4.84, 5.424, 5.799], [0.802, 4.27, 13.439], [10.433, 8.205, 8.197], [8.278, 6.644, 13.931], [6.615, 3.827, 9.868], [7.622, 9.087, 7.477], [9.132, 7.127, 10.238], [4.16, 0.255, 6.349], [5.475, 5.844, 8.373], [9.909, 2.267, 12.133], [4.175, 7.852, 6.955], [10.364, 5.351, 6.587], [8.543, 8.26, 6.424], [1.026, 4.237, 6.729], [2.274, 8.978, 13.738], [3.55, 5.745, 15.579], [4.233, 2.712, 5.205], [6.944, 1.429, 10.916], [5.255, 3.833, 5.82], [5.593, 4.183, 21.201], [6.676, 0.671, 24.805], [6.933, 2.452, 20.746], [6.68, 4.17, 24.814], [1.425, 0.669, 24.805], [8.161, 7.709, 20.977], [2.721, 9.411, 24.436], [7.05, 2.114, 16.162], [6.97, 5.943, 20.757], [9.446, 2.419, 23.045], [5.626, 0.572, 21.096], [0.114, 2.431, 19.315], [6.459, 9.662, 15.816], [9.118, 7.671, 24.857], [6.724, 5.917, 22.853], [4.352, 4.23, 19.476], [5.609, 2.506, 19.284], [6.721, 9.421, 22.847], [1.771, 5.877, 20.753], [8.094, 0.755, 20.501], [2.856, 7.592, 20.981], [5.587, 7.725, 21.201], [6.726, 2.427, 22.851], [3.084, 5.827, 19.14], [9.61, 4.283, 19.612], [1.473, 5.915, 22.853], [2.723, 2.415, 24.439], [6.677, 7.672, 24.806], [6.972, 9.335, 20.635], [8.778, 7.399, 16.855], [7.973, 9.417, 24.431], [4.193, 9.413, 23.045], [0.059, 0.669, 23.331], [7.974, 2.417, 24.435], [5.956, 8.741, 18.936], [7.974, 5.918, 24.438], [2.722, 5.913, 24.44], [0.058, 7.668, 23.332], [3.866, 7.665, 24.863], [4.252, 0.825, 19.534], [3.871, 4.163, 24.865], [8.14, 4.112, 20.988], [5.307, 7.665, 23.335], [0.323, 7.67, 21.184], [4.196, 5.915, 23.052], [9.758, 0.458, 19.376], [1.425, 7.665, 24.808], [0.062, 4.168, 23.336], [2.867, 4.146, 20.996], [1.82, 9.416, 20.776], [9.118, 0.665, 24.856], [9.445, 9.419, 23.04], [5.592, 5.939, 19.34], [3.866, 0.66, 24.858], [1.476, 2.425, 22.852], [0.479, 9.328, 19.197], [0.334, 4.182, 21.222], [0.286, 0.583, 21.147], [4.232, 7.565, 19.445], [5.312, 4.167, 23.339], [0.347, 5.889, 19.306], [1.69, 2.458, 20.71], [2.761, 0.771, 21.034], [4.198, 2.418, 23.052], [1.472, 9.416, 22.849], [9.121, 4.166, 24.859], [5.307, 0.665, 23.333], [3.418, 9.469, 19.487], [9.626, 7.602, 19.521], [1.429, 4.168, 24.813], [8.419, 9.259, 18.957], [9.446, 5.918, 23.049], [5.839, 6.908, 16.572], [1.581, 10.377, 14.07], [4.759, 2.226, 16.667], [2.874, 2.131, 16.269], [3.203, 7.8, 17.504], [3.324, 1.24, 12.534], [8.372, 5.937, 19.217], [5.118, 3.544, 14.915], [8.516, 2.513, 17.025], [2.598, 1.631, 14.383], [3.918, 9.079, 13.866], [9.567, 3.885, 16.536], [9.4, 0.987, 17.298], [3.172, 3.392, 11.165], [3.093, 2.486, 19.132], [9.232, 5.888, 15.554], [5.554, 5.123, 15.602], [7.013, 8.277, 17.234], [8.083, 2.977, 18.711], [5.786, 5.906, 13.861], [5.567, 9.903, 14.282], [1.822, 8.029, 14.998], [2.355, 6.867, 16.277], [4.619, 0.876, 14.859], [0.815, 6.199, 16.789], [2.108, 3.497, 13.952], [4.961, 4.249, 17.318], [4.857, 0.566, 17.689]]}, "structure_after_r2SCAN": {"cell_angstrom": [10.5, 10.5, 30.0], "elements": "O O Si O O Si O Si Si O O O Si O O O O O O O O O O Si O O O O O Si Si O Si Si O O O O Si O O O O Si Si O Si Si Si O O Si Si O Si O O O Si O O O Si O Si O O Si O O O Si O O Hf O O O Hf O Hf O O O O O O Hf O O Hf O O O O O Hf O Hf O Hf O Hf O Hf Hf O Hf Hf Hf O Hf O O Hf O O Hf O Hf O Hf O O O O O O O O Hf Hf O Hf O O O O Hf O Hf O O O O O Zr O O O O O W Zr O O O O O Zr W Zr O O W O W O O O O O", "tags": "1011100100000111101111000110011001011110001000101000001011010010000110101212212112111221121111211222112222122221212121221122122111121112222112121111111111111111111111111111", "positions_angstrom": [[6.922, 6.886, 11.445], [4.267, 9.809, 8.743], [2.558, 1.875, 11.323], [10.137, 3.104, 13.492], [1.12, 4.726, 11.894], [1.011, 0.326, 6.696], [6.202, 9.382, 6.823], [7.7, 0.268, 11.88], [4.406, 6.244, 7.165], [1.91, 1.123, 5.594], [3.037, 5.492, 7.555], [6.726, 3.792, 5.135], [10.164, 8.204, 6.583], [1.047, 6.725, 10.072], [9.149, 0.832, 12.346], [0.9, 1.947, 11.538], [8.844, 3.215, 11.344], [7.624, 4.59, 7.553], [2.501, 8.793, 10.151], [6.728, 0.189, 13.199], [0.443, 5.412, 14.376], [2.702, 0.992, 9.995], [8.337, 10.475, 7.813], [10.288, 6.881, 9.125], [7.386, 8.302, 8.862], [1.806, 4.188, 9.284], [7.856, 9.324, 11.204], [5.408, 3.419, 7.417], [9.9, 5.67, 8.119], [2.22, 7.42, 10.936], [6.908, 6.664, 13.095], [10.489, 1.35, 7.401], [3.357, 1.663, 6.121], [2.316, 4.65, 10.776], [8.288, 2.269, 6.482], [3.17, 6.073, 10.93], [6.458, 8.155, 13.576], [1.962, 7.955, 12.45], [7.755, 7.894, 10.419], [9.252, 4.658, 5.631], [2.946, 2.609, 7.402], [0.332, 9.541, 5.97], [7.337, 4.61, 15.733], [2.288, 4.052, 7.73], [7.985, 3.82, 6.163], [8.599, 2.178, 9.117], [7.703, 2.689, 10.329], [4.647, 9.438, 7.202], [2.781, 10.096, 9.255], [0.233, 6.815, 5.948], [1.908, 10.267, 7.92], [6.268, 4.406, 8.406], [8.918, 1.454, 7.72], [4.84, 5.424, 5.799], [0.887, 4.2, 13.428], [10.433, 8.205, 8.197], [8.312, 6.298, 13.814], [6.605, 3.791, 9.86], [7.622, 9.087, 7.477], [9.132, 7.1, 10.233], [4.16, 0.255, 6.349], [5.475, 5.844, 8.373], [9.918, 2.258, 12.132], [4.175, 7.852, 6.955], [10.364, 5.351, 6.587], [8.543, 8.26, 6.424], [1.026, 4.237, 6.729], [2.368, 8.807, 13.768], [3.543, 5.461, 15.517], [4.233, 2.712, 5.205], [6.973, 1.375, 10.946], [5.255, 3.833, 5.82], [5.616, 3.782, 21.154], [6.706, 0.278, 24.77], [6.938, 2.07, 20.695], [6.709, 3.778, 24.78], [1.455, 0.276, 24.77], [8.188, 7.334, 20.944], [2.75, 9.018, 24.401], [7.084, 1.81, 16.12], [6.997, 5.563, 20.722], [9.476, 2.026, 23.011], [5.653, 0.204, 21.05], [0.134, 2.055, 19.274], [6.518, 9.418, 15.842], [9.147, 7.278, 24.822], [6.754, 5.524, 22.818], [4.374, 3.868, 19.436], [5.643, 2.134, 19.188], [6.751, 9.028, 22.813], [1.8, 5.496, 20.726], [8.113, 0.391, 20.425], [2.883, 7.217, 20.953], [5.616, 7.346, 21.17], [6.755, 2.034, 22.816], [3.113, 5.455, 19.125], [9.635, 3.904, 19.588], [1.503, 5.522, 22.818], [2.753, 2.022, 24.404], [6.707, 7.279, 24.771], [6.996, 8.956, 20.601], [8.766, 7.034, 16.775], [8.002, 9.024, 24.396], [4.223, 9.02, 23.011], [0.089, 0.276, 23.296], [8.003, 2.024, 24.4], [5.967, 8.393, 18.916], [8.003, 5.525, 24.403], [2.751, 5.52, 24.406], [0.088, 7.275, 23.297], [3.896, 7.272, 24.828], [4.264, 0.444, 19.485], [3.901, 3.77, 24.83], [8.16, 3.711, 20.948], [5.337, 7.272, 23.3], [0.355, 7.291, 21.152], [4.225, 5.522, 23.017], [9.777, 0.077, 19.312], [1.454, 7.272, 24.773], [0.092, 3.775, 23.301], [2.896, 3.765, 20.97], [1.834, 9.039, 20.74], [9.147, 0.272, 24.821], [9.474, 9.026, 23.005], [5.618, 5.572, 19.322], [3.895, 0.267, 24.824], [1.505, 2.032, 22.817], [0.498, 8.946, 19.157], [0.362, 3.792, 21.191], [0.298, 0.195, 21.096], [4.246, 7.198, 19.415], [5.342, 3.774, 23.304], [0.369, 5.501, 19.294], [1.717, 2.077, 20.669], [2.782, 0.39, 21.002], [4.227, 2.025, 23.017], [1.501, 9.023, 22.814], [9.15, 3.773, 24.824], [5.336, 0.272, 23.298], [3.422, 9.094, 19.453], [9.656, 7.219, 19.498], [1.458, 3.775, 24.778], [8.442, 8.868, 18.916], [9.475, 5.525, 23.014], [5.844, 6.607, 16.537], [1.721, 10.232, 14.075], [4.844, 1.922, 16.675], [2.965, 1.946, 16.26], [3.241, 7.429, 17.477], [3.389, 1.171, 12.486], [8.395, 5.561, 19.193], [5.095, 3.264, 14.857], [8.578, 2.183, 16.95], [2.712, 1.496, 14.358], [4.02, 8.841, 13.869], [9.615, 3.549, 16.411], [9.428, 0.635, 17.247], [3.213, 3.356, 11.153], [3.118, 2.113, 19.11], [9.237, 5.58, 15.469], [5.552, 4.839, 15.537], [7.028, 7.958, 17.204], [8.114, 2.654, 18.618], [5.794, 5.68, 13.806], [5.66, 9.671, 14.292], [1.876, 7.868, 15.018], [2.345, 6.586, 16.218], [4.684, 0.629, 14.846], [0.838, 5.942, 16.83], [2.142, 3.34, 13.919], [5.012, 3.958, 17.272], [4.812, 0.209, 17.623]]}, "run_times": ["melt and quench of 2 cells with the learned potential PET-MAD, 64 runs (172 atoms): 2,809 to 6,011 s each on 4 vCPUs (AMD EPYC, Intel Xeon).", "r²SCAN relaxation, 128 runs (172 atoms): 131 to 934 s each on 16 vCPUs (AMD EPYC, Intel Xeon).", "HSE06 single point, 4 runs (172 atoms): 763 to 1,164 s each on 16 vCPUs (Intel Xeon)."]}